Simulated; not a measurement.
{"formula": "CuFeO2", "space_group": "R-3m", "property": "the optical frequencies, with the atoms that move in each", "method": {"name": "lattice dynamics at Γ, starting from the crystal as relaxed in vdW-DF3-opt2", "program": "VASP 6.6.1", "run_in": "vdW-DF3-opt2", "as_run": ["VASP calculated the vibrations at Γ from displacements in vdW-DF3-opt2, for the relaxed crystal, in its magnetic order."], "in_general": "The harmonic frequencies at the zone centre of the primitive cell are calculated in the ground state's own method and magnetic order, for a metal or an insulator. They leave out the longitudinal shift, anharmonicity and the rest of the zone, so they can't show that a crystal is stable. Against 15 or more crystals' measurements, r²SCAN's and HSE06's highest frequency was typically 2 or 3% off, more if soft. Our DFT code gives the force constants, or VASP the forces on displaced atoms, from which our own scripts take them. The scripts impose the crystal's symmetry and the acoustic sum rule, and find the modes.", "caveats": ["The ground state's runs didn't search the filling of the open d or f shell, so a state of lower energy, perhaps with a gap, may have been missed."]}, "notes": ["VASP calculated the vibrations at Γ from displacements in vdW-DF3-opt2, for the relaxed crystal, in its magnetic order."], "structure": {"cell": {"a": 2.803, "c": 17.352}, "sites": [["Cu", "3a", 0, 0, 0], ["Fe", "3b", 0, 0, 0.5], ["O", "6c", 0, 0, 0.1073]], "relaxed_in": "vdW-DF3-opt2", "starting_structure": "a measured one from the Crystallography Open Database"}, "values": {"lowest_optical_vibration_at_Γ_in_cm⁻¹": 135, "highest_vibration_at_Γ_without_the_longitudinal_shift_in_cm⁻¹": 672}, "notes_on_the_results": {"notes": ["Optical vibrations at Γ in cm⁻¹, each with the element that has the largest share of its kinetic energy: 135 (×2, 58% Cu), 364 (51% Cu), 435 (×2, 100% O), 571 (×2, 68% O), 630 (100% O), 672 (78% O).", "Each element's frequency in cm⁻¹, if one of its atoms moved in every primitive cell, all in step, with the other atoms held, as a root mean square over sites and directions: Cu 202, Fe 340 and O 513. That leaves out the forces between an atom and its own copies, the nearest 2.8 Å away, so an atom that moved alone could be far faster. The root mean square of all the frequencies at Γ, with the three acoustic ones as zero, is 413 cm⁻¹."]}, "run_times": {"this_calculation": ["VASP, vdW-DF3-opt2 forces in one displaced cell for Γ phonons, 4 runs (4 atoms, 5,776 k-points, spin-polarised): 17 to 21 min each on 16 vCPUs, summing to 78 min."]}}